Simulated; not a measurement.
{"series": "Knocking atoms off bare Cu(111), then modified (added Cl: 1 in the cell, or 1.5 per nm²), along the normal", "what_changes": "the kicked atoms", "about": "These values are gathered from the members' own records, and the series may have further members that aren't given here. A pair of members is compared in the methods that have both. The methods disagree on it if two put it in opposite orders, each by more than any stated margin, and it's otherwise too close to tell if one is within that margin. Signs are counted likewise. A percentage is null where the mean size is within the margin. Agreement between methods doesn't show that they're right.", "quantities": [{"quantity": "the least kick that takes it off, in eV", "methods_and_checks": ["Molecular dynamics in r²SCAN in VASP, on few k-points, with each threshold found to within 3%. Where surfaces are compared, each has one site, chosen for its few bonds to the host, and beside a foreign atom if any is. It needn't be the easiest site. A group's atoms all get the same velocity, and the threshold for a recoil of just one of them could be quite different. A sample was searched again in other functionals. Three thresholds in r²SCAN were checked against electron-beam damage. A threshold's largest part is the energy to free an atom, which was checked by 24 elements' cohesive energies, without zero-point or spin–orbit terms. In r²SCAN those are a mean of 0.36 eV (6%) off, and the differences between elements 0.51 eV (25%), of which 94% have the right sign. The three thresholds meet the marks that were set beforehand, but those differences miss theirs, of 20%, so a comparison between elemental solids is rough."], "members": [{"member": "Cl from atom 60, with 3 bonds to Cu", "r²SCAN": 3.57}, {"member": "CuCl from atom 50, with 11 bonds to Cu", "r²SCAN": 4.72}]}, {"quantity": "the frozen removal energy, in eV", "methods_and_checks": ["In VASP, on few k-points. The energy to take the kicked atoms far away with every atom frozen, theirs and the slab's, as single points on the r²SCAN structure. The slab and the free atoms are each neutral, and each the lowest that a few starting spins led to. The other methods start from r²SCAN's electronic states, and only rVV10 has long-range dispersion. Nothing relaxes, so it's more than a desorption energy. It can't be measured."], "members": [{"member": "Cl from atom 60, with 3 bonds to Cu", "r²SCAN": 3.47, "r²SCAN+rVV10": 3.64, "PBEsol": 3.7, "RPBE": 2.9}, {"member": "CuCl from atom 50, with 11 bonds to Cu", "r²SCAN": 4.9, "r²SCAN+rVV10": 5.31, "PBEsol": 5.12, "RPBE": 3.3}], "agreement": {"margin": 0.1, "all methods": {"on_each_member's_sign": {"agree": 2, "disagree": 0}, "on_each_pair's_order": {"agree": 1, "disagree": 0}}, "r²SCAN+rVV10 against r²SCAN": {"on_each_member's_sign": {"agree": 2, "disagree": 0}, "on_each_pair's_order": {"agree": 1, "disagree": 0}, "mean_difference": 0.29, "mean_absolute_difference_as_percent_of_the_mean_size": 6.9, "mean_absolute_difference_in_changes_between_members_as_percent_of_their_mean_size": 16.8}, "PBEsol against r²SCAN": {"on_each_member's_sign": {"agree": 2, "disagree": 0}, "on_each_pair's_order": {"agree": 1, "disagree": 0}, "mean_difference": 0.225, "mean_absolute_difference_as_percent_of_the_mean_size": 5.4, "mean_absolute_difference_in_changes_between_members_as_percent_of_their_mean_size": 0.7}, "RPBE against r²SCAN": {"on_each_member's_sign": {"agree": 2, "disagree": 0}, "on_each_pair's_order": {"agree": 1, "disagree": 0}, "mean_difference": -1.09, "mean_absolute_difference_as_percent_of_the_mean_size": 25.9, "mean_absolute_difference_in_changes_between_members_as_percent_of_their_mean_size": 72.0}}}]}